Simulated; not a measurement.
{"material": "amorphous Sc₀.₉Al₀.₁O₁.₅ on monolayer MoS₂", "family": "amorphous insulators on monolayer channels", "design": {"channel": "MoS2", "host": "Sc", "guest": "Al", "share": 0.1, "nitrogen": 0}, "what": "one periodic stack of amorphous Sc₀.₉Al₀.₁O₁.₅ and monolayer MoS₂, with two interfaces", "formula": "Al5Mo12Sc43H8O76S24", "method": "A stack is periodic, with one perfect trigonal prismatic sheet of 12 formula units between the two faces of a film of the insulator. The film was melted and quenched alone by the learned potential PET-MAD, with every mass set to 25 u, and four hydrogens on each face, which extra anions balance (two H₂O in an oxide). Restraints kept it within 21 Å, the anions apart, and each hydrogen on an anion near its face. That potential, with D3's dispersion, laid the sheet on the film and set the stack's height. Then r²SCAN+rVV10 relaxed its atoms for up to about eight steps at Γ, and r²SCAN at one other k-point lined up the sheet and the film's middle by the potentials at their atoms. The insulator's edges are medians over 6 cells of the glass alone, which PET-MAD quenched and r²SCAN relaxed. They are from PBE0 with 1/ε∞ of exact exchange, in one snapshot of PET-MAD's zero-point and 300 K vibrations. The sheet is cut from the 2H crystal, as r²SCAN+rVV10 relaxes that. Its edges are the free sheet's in HSE06, each moved as spin–orbit coupling moves r²SCAN's. The code is our DFT code, but for the crystal, the spin–orbit shifts and the glass's ε∞, which are VASP's.", "check_against_measurements": {"summary": "This method failed its check, against 20 barriers for holes by photoemission on MoS₂ and WS₂ of one or more layers. A change of insulator was 1.31 eV off (root mean square), where 0.5 was allowed and predicting no change gives 1.28. The values were 1.0 eV off, and the worst, one each of TiO₂ and ZnO, 2.5 eV. Three changes of channel on silica were 0.95 eV off, against 0.57. Six conduction edges by internal photoemission were from 0.4 eV too low to 1.4 eV too high. These figures are from before hydrogen was tethered to the anions in the melt. The channel's gap, which the barrier for electrons subtracts, is unchecked, as are the density, the permittivity and the bonds.", "properties": {}}, "caveats": ["The barriers rest on the dipoles of the film's faces, which the potential and the assumed amount of hydrogen set, and the standard errors leave that out. The potential feels no long-range field, and nothing keeps a film unpolarised. So a stack's barriers are for the film's middle, between faces whose own can differ by 2 eV. An insulator that is grown on a sheet may meet it quite differently, and its screening of the sheet's gap isn't included.", "A stack has a gap if r²SCAN gives it over 0.3 eV at its one k-point. The others are averaged in, and the mean is unsound if they are the majority.", "By our own rule, a cell is partly crystallised if its cations' strongest Bragg peak is over half a perfect crystal's. Glassy ones have 0.15 to 0.4 of it, and some lie between.", "The hybrid's gaps of these glasses can miss those of real films by about 2 eV either way. Silica's is 9.9 eV against a measured 8.9 (Afanas'ev and Stesmans, 2000).", "The quick quench leaves defects in some films, such as molecules of water, or silicon with under four anions."], "this_stack": {"electron_barrier_ev": 2.818, "hole_barrier_ev": 1.054, "r2scan_gap_at_one_k_point_ev": 2.053}, "mean_of_all_stacks": {"electron_barrier_ev": 2.825, "hole_barrier_ev": 1.046, "percent_with_a_gap": 100.0}, "partly_crystallised": false, "strongest_bragg_peak_of_the_cations": 0.331, "closest_pair_across_without_hydrogen": {"atoms": "S–O", "angstrom": 2.92}, "hydrogens_on_no_anion": 0, "quench_ps": 14.4, "structure_from_learned_potential": {"lattice_angstrom": [[11.0, 0.0, 0.0], [-5.5, 9.526, 0.0], [0.0, 0.0, 24.192]], "sites_fractional": [["Mo", 0.1618, 0.6583, 0.0547], ["S", 0.8297, 0.3254, 0.9912], ["S", 0.8295, 0.3249, 0.1195], ["Mo", 0.3288, 0.9923, 0.0545], ["S", 0.996, 0.6584, 0.9906], ["S", 0.9968, 0.6597, 0.1194], ["Mo", 0.1609, 0.1572, 0.054], ["S", 0.8301, 0.8262, 0.9904], ["S", 0.8296, 0.8255, 0.119], ["Mo", 0.3288, 0.4916, 0.0539], ["S", 0.9947, 0.1583, 0.9903], ["S", 0.9963, 0.1584, 0.119], ["Mo", 0.4955, 0.8257, 0.0547], ["S", 0.1614, 0.4916, 0.9904], ["S", 0.1635, 0.4923, 0.1189], ["Mo", 0.496, 0.3245, 0.0544], ["S", 0.1621, 0.9909, 0.9901], ["S", 0.1624, 0.9929, 0.1187], ["Mo", 0.6641, 0.6591, 0.0545], ["S", 0.3284, 0.3242, 0.9901], ["S", 0.3275, 0.3244, 0.1173], ["Mo", 0.8297, 0.9922, 0.0548], ["S", 0.4973, 0.6601, 0.9901], ["S", 0.4959, 0.6575, 0.1184], ["Mo", 0.6624, 0.1592, 0.0551], ["S", 0.3286, 0.8252, 0.9904], ["S", 0.3272, 0.8257, 0.1185], ["Mo", 0.8311, 0.492, 0.0556], ["S", 0.4963, 0.1582, 0.9904], ["S", 0.4949, 0.1586, 0.1191], ["Mo", 0.9962, 0.8252, 0.0547], ["S", 0.6666, 0.4922, 0.9913], ["S", 0.6623, 0.4919, 0.1191], ["Mo", 0.9955, 0.3245, 0.055], ["S", 0.6629, 0.9934, 0.9912], ["S", 0.6631, 0.9926, 0.119], ["Sc", 0.5515, 0.1849, 0.4236], ["Sc", 0.7797, 0.0741, 0.6518], ["O", 0.0777, 0.8047, 0.7735], ["O", 0.1008, 0.5772, 0.3121], ["O", 0.3879, 0.3765, 0.2316], ["O", 0.0517, 0.025, 0.7953], ["O", 0.55, 0.3976, 0.5651], ["O", 0.3237, 0.9316, 0.7123], ["O", 0.5169, 0.3409, 0.4529], ["O", 0.8204, 0.4164, 0.853], ["Sc", 0.2912, 0.7133, 0.2815], ["O", 0.406, 0.1759, 0.7717], ["O", 0.8311, 0.7536, 0.6083], ["O", 0.5153, 0.1539, 0.5275], ["O", 0.7839, 0.6816, 0.8507], ["Sc", 0.5316, 0.9763, 0.5327], ["O", 0.5058, 0.0868, 0.2817], ["O", 0.7609, 0.2363, 0.6935], ["Sc", 0.0507, 0.1789, 0.7472], ["O", 0.8545, 0.726, 0.5003], ["Sc", 0.4457, 0.3542, 0.7376], ["O", 0.8172, 0.7045, 0.7193], ["Sc", 0.2843, 0.0038, 0.6365], ["O", 0.3574, 0.0278, 0.3903], ["Al", 0.5697, 0.9726, 0.2834], ["Sc", 0.2296, 0.7125, 0.5723], ["Sc", 0.947, 0.8892, 0.665], ["O", 0.152, 0.066, 0.6848], ["O", 0.0383, 0.5191, 0.581], ["Sc", 0.5247, 0.6883, 0.356], ["Sc", 0.7589, 0.0152, 0.4364], ["Sc", 0.6293, 0.2822, 0.599], ["O", 0.633, 0.9209, 0.6028], ["O", 0.1132, 0.4559, 0.471], ["O", 0.3278, 0.5613, 0.3121], ["Sc", 0.7738, 0.8631, 0.5548], ["Sc", 0.9182, 0.3549, 0.5212], ["O", 0.5445, 0.5383, 0.7836], ["Al", 0.7745, 0.5223, 0.7008], ["Sc", 0.7287, 0.008, 0.7811], ["O", 0.2121, 0.3484, 0.3893], ["Sc", 0.9029, 0.0175, 0.3156], ["O", 0.2241, 0.8586, 0.2985], ["O", 0.472, 0.8333, 0.2323], ["O", 0.6854, 0.4061, 0.7595], ["O", 0.4932, 0.6581, 0.6809], ["Sc", 0.6747, 0.4744, 0.8366], ["O", 0.9426, 0.5196, 0.717], ["O", 0.5212, 0.4854, 0.883], ["Sc", 0.8209, 0.319, 0.7761], ["Sc", 0.3824, 0.2433, 0.5206], ["O", 0.8697, 0.2116, 0.4618], ["O", 0.7229, 0.8574, 0.3765], ["Sc", 0.1258, 0.201, 0.6156], ["O", 0.2503, 0.6621, 0.6577], ["O", 0.7438, 0.0204, 0.2844], ["Sc", 0.9997, 0.6621, 0.4614], ["O", 0.5134, 0.4865, 0.344], ["Sc", 0.5053, 0.5291, 0.6125], ["O", 0.9136, 0.983, 0.4894], ["Sc", 0.4629, 0.8242, 0.6593], ["Sc", 0.2886, 0.3446, 0.3], ["Sc", 0.9084, 0.818, 0.7927], ["O", 0.3691, 0.8107, 0.4977], ["Sc", 0.9301, 0.3954, 0.6489], ["O", 0.6903, 0.8009, 0.7762], ["O", 0.2186, 0.5925, 0.7577], ["O", 0.0516, 0.3048, 0.6721], ["Sc", 0.1521, 0.0457, 0.3857], ["O", 0.2797, 0.1547, 0.3208], ["Sc", 0.0653, 0.2264, 0.455], ["O", 0.3105, 0.3846, 0.6305], ["O", 0.6044, 0.6544, 0.5482], ["Al", 0.3501, 0.0395, 0.3138], ["O", 0.9262, 0.0242, 0.6086], ["O", 0.6771, 0.3059, 0.3689], ["O", 0.5736, 0.019, 0.4379], ["Sc", 0.6985, 0.4773, 0.3455], ["Sc", 0.1821, 0.523, 0.3817], ["O", 0.6489, 0.1365, 0.7952], ["Sc", 0.2566, 0.4864, 0.6921], ["O", 0.9769, 0.0878, 0.3918], ["O", 0.1004, 0.7734, 0.5322], ["Al", 0.2174, 0.4484, 0.5281], ["O", 0.6001, 0.9665, 0.7101], ["Sc", 0.4125, 0.4286, 0.4196], ["O", 0.8489, 0.5831, 0.2858], ["O", 0.2597, 0.3433, 0.7455], ["O", 0.8577, 0.6242, 0.3945], ["Sc", 0.214, 0.0131, 0.7599], ["O", 0.0832, 0.2802, 0.5465], ["O", 0.0676, 0.21, 0.2807], ["Sc", 0.0776, 0.9552, 0.5094], ["Sc", 0.1377, 0.7103, 0.7154], ["O", 0.4797, 0.181, 0.6551], ["O", 0.0652, 0.8712, 0.4348], ["O", 0.221, 0.0938, 0.5723], ["Al", 0.6267, 0.6582, 0.726], ["O", 0.0803, 0.7952, 0.6446], ["O", 0.4607, 0.8387, 0.3364], ["O", 0.5966, 0.5003, 0.6818], ["O", 0.3825, 0.9071, 0.5995], ["O", 0.6472, 0.8968, 0.8603], ["O", 0.1545, 0.6948, 0.4065], ["O", 0.7951, 0.2375, 0.587], ["O", 0.5985, 0.6209, 0.4391], ["O", 0.3829, 0.6452, 0.4165], ["O", 0.9162, 0.2066, 0.7907], ["O", 0.8381, 0.4858, 0.5069], ["Sc", 0.3696, 0.8509, 0.4148], ["Sc", 0.6687, 0.5368, 0.4988], ["O", 0.7923, 0.4747, 0.6305], ["Sc", 0.5343, 0.1129, 0.728], ["O", 0.6442, 0.8829, 0.4981], ["Sc", 0.6065, 0.6929, 0.8473], ["O", 0.3483, 0.4195, 0.4992], ["Sc", 0.4801, 0.6852, 0.4945], ["Sc", 0.8529, 0.8038, 0.4165], ["O", 0.2063, 0.1397, 0.464], ["O", 0.3349, 0.6056, 0.5601], ["O", 0.9814, 0.8845, 0.337], ["O", 0.8691, 0.0097, 0.7124], ["Sc", 0.9269, 0.6509, 0.5818], ["Sc", 0.0345, 0.7156, 0.3334], ["H", 0.4169, 0.3135, 0.2175], ["H", 0.0252, 0.2448, 0.2551], ["H", 0.8646, 0.5336, 0.2564], ["H", 0.4955, 0.8482, 0.1938], ["H", 0.1981, 0.5555, 0.7946], ["H", 0.8536, 0.4007, 0.8876], ["H", 0.4799, 0.4445, 0.918], ["H", 0.6367, 0.944, 0.8919]]}, "structure_after_r2scan": {"lattice_angstrom": [[11.0, 0.0, 0.0], [-5.5, 9.526, 0.0], [0.0, 0.0, 24.192]], "sites_fractional": [["Mo", 0.1519, 0.6604, 0.046], ["S", 0.8189, 0.327, 0.9827], ["S", 0.819, 0.3269, 0.1115], ["Mo", 0.3185, 0.9939, 0.046], ["S", 0.9847, 0.6596, 0.9816], ["S", 0.9863, 0.6614, 0.1111], ["Mo", 0.1514, 0.16, 0.0459], ["S", 0.8186, 0.8274, 0.9813], ["S", 0.8185, 0.8267, 0.1106], ["Mo", 0.3186, 0.4932, 0.0456], ["S", 0.9846, 0.1603, 0.9816], ["S", 0.9854, 0.1597, 0.1111], ["Mo", 0.485, 0.8271, 0.0462], ["S", 0.1511, 0.493, 0.9815], ["S", 0.1531, 0.4941, 0.1107], ["Mo", 0.485, 0.3272, 0.0459], ["S", 0.1518, 0.9933, 0.9813], ["S", 0.1518, 0.9937, 0.1106], ["Mo", 0.6524, 0.6603, 0.0458], ["S", 0.3176, 0.3257, 0.9814], ["S", 0.3175, 0.3266, 0.1101], ["Mo", 0.8186, 0.9937, 0.0463], ["S", 0.4859, 0.6613, 0.9811], ["S", 0.4853, 0.6596, 0.1103], ["Mo", 0.6514, 0.1609, 0.0469], ["S", 0.3186, 0.8272, 0.9814], ["S", 0.318, 0.8271, 0.1106], ["Mo", 0.8193, 0.494, 0.0471], ["S", 0.4857, 0.1609, 0.9816], ["S", 0.484, 0.1605, 0.1111], ["Mo", 0.9851, 0.8268, 0.046], ["S", 0.6545, 0.4934, 0.9821], ["S", 0.6514, 0.4938, 0.111], ["Mo", 0.9855, 0.3266, 0.0466], ["S", 0.6519, 0.9954, 0.9826], ["S", 0.6518, 0.9935, 0.111], ["Sc", 0.5566, 0.1852, 0.4259], ["Sc", 0.7833, 0.0776, 0.6547], ["O", 0.08, 0.802, 0.7793], ["O", 0.1055, 0.5771, 0.3155], ["O", 0.3859, 0.3823, 0.2314], ["O", 0.044, 0.0164, 0.7983], ["O", 0.555, 0.3996, 0.5676], ["O", 0.3246, 0.9357, 0.7172], ["O", 0.5234, 0.3408, 0.4559], ["O", 0.8076, 0.419, 0.8511], ["Sc", 0.2946, 0.7131, 0.2848], ["O", 0.4047, 0.1839, 0.774], ["O", 0.8381, 0.7587, 0.612], ["O", 0.5208, 0.1551, 0.5324], ["O", 0.762, 0.6612, 0.8508], ["Sc", 0.5374, 0.977, 0.537], ["O", 0.5112, 0.0828, 0.2833], ["O", 0.7655, 0.2385, 0.6955], ["Sc", 0.0513, 0.1776, 0.7514], ["O", 0.8642, 0.7304, 0.5043], ["Sc", 0.4302, 0.3404, 0.7237], ["O", 0.8221, 0.7019, 0.7229], ["Sc", 0.2852, 0.0031, 0.6411], ["O", 0.3645, 0.028, 0.3927], ["Al", 0.5725, 0.9668, 0.2836], ["Sc", 0.2364, 0.7119, 0.5762], ["Sc", 0.9492, 0.8923, 0.67], ["O", 0.1553, 0.0683, 0.6901], ["O", 0.0461, 0.5212, 0.5836], ["Sc", 0.5318, 0.6895, 0.3586], ["Sc", 0.765, 0.0168, 0.4401], ["Sc", 0.6336, 0.2861, 0.6033], ["O", 0.6374, 0.9224, 0.6054], ["O", 0.1212, 0.4593, 0.474], ["O", 0.334, 0.5632, 0.3156], ["Sc", 0.7817, 0.8674, 0.558], ["Sc", 0.9242, 0.3582, 0.5245], ["O", 0.5369, 0.5276, 0.7792], ["Al", 0.7776, 0.5214, 0.7022], ["Sc", 0.7272, 0.005, 0.783], ["O", 0.22, 0.3495, 0.3922], ["Sc", 0.9047, 0.0123, 0.3187], ["O", 0.2298, 0.8593, 0.3018], ["O", 0.4677, 0.8301, 0.2316], ["O", 0.6793, 0.3929, 0.7556], ["O", 0.4958, 0.6591, 0.6821], ["Sc", 0.6446, 0.4526, 0.8308], ["O", 0.946, 0.52, 0.72], ["O", 0.4987, 0.4751, 0.8817], ["Sc", 0.8241, 0.3206, 0.7787], ["Sc", 0.389, 0.2432, 0.524], ["O", 0.8779, 0.2128, 0.4658], ["O", 0.731, 0.8611, 0.3795], ["Sc", 0.1313, 0.2019, 0.6196], ["O", 0.2532, 0.6638, 0.6621], ["O", 0.7435, 0.0035, 0.2821], ["Sc", 0.0095, 0.6655, 0.4647], ["O", 0.5182, 0.4864, 0.3461], ["Sc", 0.5056, 0.5324, 0.6133], ["O", 0.9222, 0.9861, 0.4921], ["Sc", 0.468, 0.8258, 0.6625], ["Sc", 0.2946, 0.3453, 0.3026], ["Sc", 0.9052, 0.8059, 0.7981], ["O", 0.3764, 0.807, 0.5022], ["Sc", 0.9369, 0.398, 0.6518], ["O", 0.6887, 0.7955, 0.7757], ["O", 0.225, 0.598, 0.763], ["O", 0.0583, 0.3082, 0.6747], ["Sc", 0.1589, 0.0474, 0.3882], ["O", 0.2896, 0.1574, 0.3235], ["Sc", 0.0716, 0.2255, 0.4579], ["O", 0.3253, 0.3744, 0.6444], ["O", 0.6141, 0.6572, 0.5503], ["Al", 0.3578, 0.04, 0.3162], ["O", 0.9324, 0.028, 0.6119], ["O", 0.6821, 0.3068, 0.3712], ["O", 0.5789, 0.0201, 0.4423], ["Sc", 0.7052, 0.4805, 0.3498], ["Sc", 0.1899, 0.5244, 0.3848], ["O", 0.6506, 0.1367, 0.7985], ["Sc", 0.2597, 0.4884, 0.698], ["O", 0.9837, 0.0884, 0.3945], ["O", 0.1098, 0.7768, 0.5357], ["Al", 0.2249, 0.451, 0.5299], ["O", 0.6013, 0.9712, 0.7125], ["Sc", 0.4206, 0.4295, 0.4223], ["O", 0.855, 0.5809, 0.2894], ["O", 0.256, 0.3428, 0.7513], ["O", 0.866, 0.6263, 0.3986], ["Sc", 0.2141, 0.0125, 0.7659], ["O", 0.0962, 0.2835, 0.5502], ["O", 0.0719, 0.2063, 0.2849], ["Sc", 0.0859, 0.9575, 0.5127], ["Sc", 0.1407, 0.7123, 0.7197], ["O", 0.4788, 0.1914, 0.6604], ["O", 0.0729, 0.8733, 0.4377], ["O", 0.2264, 0.0951, 0.5762], ["Al", 0.6288, 0.6542, 0.7256], ["O", 0.0848, 0.798, 0.6488], ["O", 0.4668, 0.8391, 0.3391], ["O", 0.6058, 0.5066, 0.6795], ["O", 0.3868, 0.909, 0.6037], ["O", 0.6334, 0.8844, 0.8594], ["O", 0.1637, 0.6981, 0.4093], ["O", 0.8009, 0.2412, 0.5898], ["O", 0.6089, 0.6224, 0.441], ["O", 0.3915, 0.6472, 0.4195], ["O", 0.9157, 0.2058, 0.7936], ["O", 0.8464, 0.4895, 0.5095], ["Sc", 0.3774, 0.8512, 0.4182], ["Sc", 0.6772, 0.5385, 0.5018], ["O", 0.801, 0.4782, 0.6322], ["Sc", 0.5368, 0.1204, 0.7325], ["O", 0.6513, 0.884, 0.5011], ["Sc", 0.5926, 0.6817, 0.8434], ["O", 0.3588, 0.4252, 0.5022], ["Sc", 0.4878, 0.6857, 0.4976], ["Sc", 0.8593, 0.8055, 0.4208], ["O", 0.214, 0.1417, 0.4669], ["O", 0.3432, 0.6008, 0.5667], ["O", 0.9873, 0.8848, 0.34], ["O", 0.8693, 0.0111, 0.715], ["Sc", 0.9347, 0.6571, 0.5856], ["Sc", 0.0403, 0.717, 0.3369], ["H", 0.4231, 0.3268, 0.2164], ["H", 0.0322, 0.2387, 0.257], ["H", 0.8753, 0.5248, 0.2646], ["H", 0.5139, 0.8069, 0.2032], ["H", 0.198, 0.5591, 0.7995], ["H", 0.846, 0.4227, 0.8872], ["H", 0.4029, 0.4119, 0.8702], ["H", 0.6153, 0.9305, 0.8895]]}, "definitions": "The barrier for holes is the channel's valence edge less the insulator's, and that for electrons is the insulator's conduction edge less the channel's. By our own rule, the glass's valence edge passes over one filled level for every 20 anions, which in oxides usually puts it 0.2 to 0.7 eV under the highest, and with nitrogen can put it further. Its conduction edge passes over up to as many empty levels that are spread over fewer than ten atoms.", "run_times": ["r²SCAN and HSE06 on the channel in our DFT code, 2 runs (3 to 12 atoms): 8 to 30 s each on 16 vCPUs (AMD EPYC, Intel Xeon).", "melt, quench and vibrations of the glass with PET-MAD, 6 runs (105 atoms): 1,690 to 1,758 s each on 4 vCPUs (AMD EPYC).", "r²SCAN relaxation of the glass in our DFT code, 6 runs (105 atoms): 90 to 302 s each on 16 vCPUs (AMD EPYC, Intel Xeon).", "levels of the glass in our DFT code, once with HSE06 and twice with dielectric-dependent PBE0, 6 runs (105 atoms): 228 to 776 s each on 16 vCPUs (AMD EPYC, Intel Xeon).", "melt and quench of the film with PET-MAD, 16 runs (132 atoms): 1,525 to 1,993 s each on 4 vCPUs (AMD EPYC).", "relaxation of the sheet on the film with PET-MAD and D3, 16 runs (168 atoms): 398 to 735 s each on 4 vCPUs (AMD EPYC).", "r²SCAN+rVV10 relaxation of the stack in our DFT code, 16 runs (168 atoms): 62 to 226 s each on 16 vCPUs (AMD EPYC, Intel Xeon)."]}